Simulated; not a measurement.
{"formula": "Sc5Ag4Si6", "space_group": "Immm", "property": "surface energy and work function", "of": {"face": "(1 0 0)", "termination": "Sc5Ag4Si6, with Sc5Ag4Si6 at 2.02 Å beneath it as cut"}, "method": {"name": "r²SCAN on a slab", "program": "dft", "known_error": "In our r²SCAN tests on four faces of Fe and Ni, work functions were 0.25 to 1.0 eV too low, and Fe's mean surface energy matched measurement; other magnets' are untested."}, "notes": ["The slab was started in the crystal's magnetic order, and no other was tried at the face.", "The surface stress is rough: in our test on one face of a metal, it went from 0.8 to 1.9 N/m with the mesh and the thickness.", "The cut breaks 21.4 Sc–Si (2.79 to 2.97 Å), 12.2 Sc–Ag (3.10 to 3.12 Å), 6.1 Ag–Si (2.55 Å) and 3.1 Ag–Ag (2.97 Å) bonds per nm², for the two new faces together.", "The slab is bare and stoichiometric. A learned potential (PET-OMat) chose its cut and starting positions, from which r²SCAN relaxed it. A reconstruction may have been missed, and no other thickness was tried."], "caution": "The crystal's structure or ground state is in some doubt; see the notes after the results.", "structure": {"cell": {"a": 4.041, "b": 9.765, "c": 13.379}, "sites": [["Sc", "2a", 0, 0, 0], ["Sc", "4h", 0, 0.1689, 0.5], ["Sc", "4i", 0, 0, 0.2692], ["Ag", "8l", 0, 0.2711, 0.1701], ["Si", "4j", 0.5, 0, 0.4133], ["Si", "8l", 0, 0.3817, 0.3623]], "relaxed_in": "r²SCAN", "starting_structure": "a calculated one, made by putting other elements into a structure from the Materials Project or the Crystallography Open Database and relaxing it with the learned potential PET-OMat", "slab": {"atoms": 90, "thickness_A": 12.1, "surface_cell": {"a": 9.77, "b": 13.38, "gamma": 90.0}}}, "values": {"surface_energy_J_per_m2": 1.6, "work_function_eV": 4.21, "tensile_surface_stress_averaged_over_directions_N_per_m": 1.0, "outer_atoms_move_out_from_slab_middle_A": {"Sc": {"least": -0.42, "greatest": -0.02}, "Ag": -0.07, "Si": {"least": -0.05, "greatest": 0.11}}}, "ground_state": {"method": "r²SCAN", "program": "dft", "energy_above_hull_meV_per_atom": 58, "magnetic_order": "ferromagnetic", "kind_of_order_is_decided_in_this_method": false}, "notes_on_the_results": {"notes": ["The remaining notes are on the crystal's structure and ground state.", "The magnetic order is undecided, since the lowest states are too close to rank with confidence. DFT often gives a metal weak moments that the real one lacks, so this one's may not be real."]}, "run_times": {"this_property": ["The learned potential PET-OMat, first guess at the structure, which DFT may not use (15 atoms): 13 s on 4 vCPUs (AMD EPYC).", "The learned potential PET-OMat, screening and relaxations of candidate slabs, 3 runs (at most 96 atoms): from 69 s (1 face) to 6.3 min (15 faces) on 16 vCPUs (AMD EPYC), summing to 9.7 min.", "r²SCAN relaxation in a fixed cell, 5 runs (spin-polarised, cell with vacuum): from 47 s (30 atoms, 36 k-points, 6 steps) to 6.4 min (30 atoms, 45 k-points, 5 steps) on 16 vCPUs, summing to 17 min.", "r²SCAN single point, 11 runs: from 19 s (30 atoms, 84 k-points, cell with vacuum) to 11 min (90 atoms, 30 k-points, spin-polarised, cell with vacuum) on 16 vCPUs, summing to 39 min.", "Together these used 18 vCPU-hours.", "These runs were for 3 cuts of its faces together."]}}